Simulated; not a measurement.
{"formula": "C6H12N2O8S3Zn", "space_group": "P2_1", "property": "electric field gradients and quadrupole couplings", "method": {"name": "r²SCAN+rVV10", "program": "dft", "known_error": "In our tests on 74 crystals, 83 quadrupole couplings of various elements lay typically 10% from the measured ones, and within 25% four times in five, though small ones can be far off."}, "notes": ["The gradients are for atoms at rest. Vzz is the tensor's principal value of largest size. A coupling is the size of eQVzz/h, for the isotope's tabulated quadrupole moment Q (Stone, IAEA, INDC(NDS)-0833, 2021). A site's number counts its element's sites in the structure's order.", "Our tests had no ²H, and no ¹⁴N in a molecule. Where water or a CH₃, NH₃ or NH₄ group turns, a measured coupling is an average, and can be far smaller.", "The remaining notes are on the crystal's structure and ground state.", "The gap in r²SCAN+rVV10 is typically 20 to 30% too narrow, by our tests."], "caution": "Some of these results are doubtful; see the notes after them.", "values": {"sites": {"N1": {"Vzz_1e21_V_per_m2": -7.54, "asymmetry": 0.95, "Vzz_axis": "at 45° to its shortest bond (to C)", "isotope": "14N", "quadrupole_coupling_size_MHz": 3.73, "highest_NQR_line_MHz": 3.68}, "N2": {"Vzz_1e21_V_per_m2": -7.5, "asymmetry": 0.91, "Vzz_axis": "at 44° to its shortest bond (to C)", "isotope": "14N", "quadrupole_coupling_size_MHz": 3.71, "highest_NQR_line_MHz": 3.63}, "H1": {"Vzz_1e21_V_per_m2": 3.42, "asymmetry": 0.12, "isotope": "2H", "quadrupole_coupling_size_MHz": 0.236, "highest_NQR_line_MHz": 0.184}, "H2": {"Vzz_1e21_V_per_m2": 3.28, "asymmetry": 0.1, "isotope": "2H", "quadrupole_coupling_size_MHz": 0.227, "highest_NQR_line_MHz": 0.176}, "H3": {"Vzz_1e21_V_per_m2": 3.54, "asymmetry": 0.07, "isotope": "2H", "quadrupole_coupling_size_MHz": 0.244, "highest_NQR_line_MHz": 0.188}, "H4": {"Vzz_1e21_V_per_m2": 2.87, "asymmetry": 0.1, "isotope": "2H", "quadrupole_coupling_size_MHz": 0.198, "highest_NQR_line_MHz": 0.154}, "H5": {"Vzz_1e21_V_per_m2": 3.02, "asymmetry": 0.12, "isotope": "2H", "quadrupole_coupling_size_MHz": 0.208, "highest_NQR_line_MHz": 0.162}, "H6": {"Vzz_1e21_V_per_m2": 3.22, "asymmetry": 0.15, "isotope": "2H", "quadrupole_coupling_size_MHz": 0.222, "highest_NQR_line_MHz": 0.175}, "H7": {"Vzz_1e21_V_per_m2": 3.94, "asymmetry": 0.09, "isotope": "2H", "quadrupole_coupling_size_MHz": 0.272, "highest_NQR_line_MHz": 0.21}, "H8": {"Vzz_1e21_V_per_m2": 2.69, "asymmetry": 0.04, "isotope": "2H", "quadrupole_coupling_size_MHz": 0.186, "highest_NQR_line_MHz": 0.142}, "H9": {"Vzz_1e21_V_per_m2": 2.61, "asymmetry": 0.06, "isotope": "2H", "quadrupole_coupling_size_MHz": 0.18, "highest_NQR_line_MHz": 0.138}, "H10": {"Vzz_1e21_V_per_m2": 2.61, "asymmetry": 0.04, "isotope": "2H", "quadrupole_coupling_size_MHz": 0.181, "highest_NQR_line_MHz": 0.137}, "H11": {"Vzz_1e21_V_per_m2": 2.56, "asymmetry": 0.06, "isotope": "2H", "quadrupole_coupling_size_MHz": 0.177, "highest_NQR_line_MHz": 0.135}, "H12": {"Vzz_1e21_V_per_m2": 3.12, "asymmetry": 0.14, "isotope": "2H", "quadrupole_coupling_size_MHz": 0.215, "highest_NQR_line_MHz": 0.169}, "Zn": {"Vzz_1e21_V_per_m2": 1.71, "asymmetry": 0.82, "isotope": "67Zn", "quadrupole_coupling_size_MHz": 5.06, "highest_NQR_line_MHz": 1.38}, "C1": {"Vzz_1e21_V_per_m2": -1.35, "asymmetry": 0.17}, "C2": {"Vzz_1e21_V_per_m2": 3.68, "asymmetry": 0.3}, "C3": {"Vzz_1e21_V_per_m2": -1.34, "asymmetry": 0.14}, "C4": {"Vzz_1e21_V_per_m2": 3.76, "asymmetry": 0.36}, "C5": {"Vzz_1e21_V_per_m2": 3.01, "asymmetry": 0.29}, "C6": {"Vzz_1e21_V_per_m2": 3.04, "asymmetry": 0.34}, "O1": {"Vzz_1e21_V_per_m2": -14.4, "asymmetry": 0.33, "isotope": "17O", "quadrupole_coupling_size_MHz": 8.94, "highest_NQR_line_MHz": 2.63}, "O2": {"Vzz_1e21_V_per_m2": -12.7, "asymmetry": 0.41, "isotope": "17O", "quadrupole_coupling_size_MHz": 7.86, "highest_NQR_line_MHz": 2.29}, "O3": {"Vzz_1e21_V_per_m2": -13.0, "asymmetry": 0.77, "isotope": "17O", "quadrupole_coupling_size_MHz": 8.03, "highest_NQR_line_MHz": 2.21}, "O4": {"Vzz_1e21_V_per_m2": 10.7, "asymmetry": 0.89, "isotope": "17O", "quadrupole_coupling_size_MHz": 6.6, "highest_NQR_line_MHz": 1.78}, "O5": {"Vzz_1e21_V_per_m2": -12.3, "asymmetry": 0.82, "isotope": "17O", "quadrupole_coupling_size_MHz": 7.6, "highest_NQR_line_MHz": 2.07}, "O6": {"Vzz_1e21_V_per_m2": -10.9, "asymmetry": 0.96, "isotope": "17O", "quadrupole_coupling_size_MHz": 6.72, "highest_NQR_line_MHz": 1.79}, "O7": {"Vzz_1e21_V_per_m2": 10.5, "asymmetry": 0.82, "isotope": "17O", "quadrupole_coupling_size_MHz": 6.49, "highest_NQR_line_MHz": 1.77}, "O8": {"Vzz_1e21_V_per_m2": -13.2, "asymmetry": 0.68, "isotope": "17O", "quadrupole_coupling_size_MHz": 8.16, "highest_NQR_line_MHz": 2.28}, "S1": {"Vzz_1e21_V_per_m2": 17.6, "asymmetry": 0.76, "isotope": "33S", "quadrupole_coupling_size_MHz": 29.5, "highest_NQR_line_MHz": 16.1}, "S2": {"Vzz_1e21_V_per_m2": -23.7, "asymmetry": 0.85, "isotope": "33S", "quadrupole_coupling_size_MHz": 39.7, "highest_NQR_line_MHz": 22.1}, "S3": {"Vzz_1e21_V_per_m2": -23.6, "asymmetry": 0.77, "isotope": "33S", "quadrupole_coupling_size_MHz": 39.6, "highest_NQR_line_MHz": 21.7}}}, "structure": {"cell": {"a": 5.028, "b": 9.169, "c": 13.575, "beta": 94.44}, "sites": [["N", "2a", 0.0638, 0, 0.2946], ["N", "2a", 0.1181, 0.5672, 0.6506], ["H", "2a", 0.0386, 0.5691, 0.9484], ["H", "2a", 0.0597, 0.077, 0.1652], ["H", "2a", 0.1814, 0.1164, 0.8785], ["H", "2a", 0.2243, 0.0412, 0.7783], ["H", "2a", 0.329, 0.3914, 0.0159], ["H", "2a", 0.3019, 0.6879, 0.735], ["H", "2a", 0.3025, 0.509, 0.0939], ["H", "2a", 0.3699, 0.3095, 0.4272], ["H", "2a", 0.3293, 0.3323, 0.8354], ["H", "2a", 0.455, 0.9773, 0.1864], ["H", "2a", 0.4454, 0.9311, 0.6404], ["H", "2a", 0.4463, 0.2781, 0.2193], ["Zn", "2a", 0.1135, 0.8318, 0.8833], ["C", "2a", 0.1583, 0.8793, 0.3354], ["C", "2a", 0.132, 0.4348, 0.3188], ["C", "2a", 0.1603, 0.4958, 0.5699], ["C", "2a", 0.2733, 0.8105, 0.0923], ["C", "2a", 0.3688, 0.4193, 0.3956], ["C", "2a", 0.4653, 0.8588, 0.1784], ["O", "2a", 0.0495, 0.7624, 0.1066], ["O", "2a", 0.061, 0.0139, 0.666], ["O", "2a", 0.0595, 0.1293, 0.1019], ["O", "2a", 0.1572, 0.3585, 0.2417], ["O", "2a", 0.1934, 0.4527, 0.0455], ["O", "2a", 0.2869, 0.0399, 0.8497], ["O", "2a", 0.3631, 0.8281, 0.0076], ["O", "2a", 0.3833, 0.7332, 0.7958], ["S", "2a", 0.0243, 0.8373, 0.4463], ["S", "2a", 0.4058, 0.7706, 0.293], ["S", "2a", 0.3981, 0.5528, 0.4927]], "relaxed_in": "r²SCAN+rVV10", "starting_structure": "a measured one from the Crystallography Open Database"}, "ground_state": {"method": "r²SCAN+rVV10", "program": "dft", "energy_above_hull_meV_per_atom": 173, "magnetic_order": "none"}, "notes_on_the_results": {"notes": ["By Löwdin's projections, N1's p orbital along the axis of Vzz holds 1.50 electrons, and the two across it 1.14 each on average; N2's p orbital along the axis of Vzz holds 1.50 electrons, and the two across it 1.14 each on average. These counts move charge from anions to cations, so they compare only between sites with like neighbours, and to about 0.03 electron. In our tests such counts followed large changes of a gradient, but not always those of about 10%.", "Where the asymmetry is near 1, Vzz's sign and axis say little.", "The remaining notes are on the crystal's structure and ground state.", "Its volume ends 6% smaller than in the measured structure from which it began. The calculation leaves out thermal and zero-point expansion."]}, "run_times": {"this_property": ["r²SCAN+rVV10 single point with electric field gradients (64 atoms, 72 k-points): 37 s on 16 vCPUs (AMD EPYC).", "r²SCAN+rVV10 single point (64 atoms, 72 k-points): 62 s on 16 vCPUs (AMD EPYC).", "Together these used 26 vCPU-minutes."]}}